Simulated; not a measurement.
{"formula": "Ag3ZrBr7", "space_group": "Cm", "property": "relaxed structure and formation energy", "method": {"name": "r²SCAN+rVV10", "program": "dft"}, "notes": ["The hull is built from a list of measured and predicted phases of these elements, in the same method. Most of those were relaxed by a learned potential and then loosely by DFT, which in a few left the potential's cell as it was.", "In our tests the cohesive energies of 22 transition metals missed by 0.4 eV per atom on average, and a compound carries its elements' errors in proportion.", "A label such as Ag1 counts that element's sites, in the structure's order.", "Our list of phases has no other structure of this formula, so none was compared.", "r²SCAN+rVV10 puts Cu's and Ag's filled d levels too high, so such a compound's gap is typically 1 to 2 eV too narrow, and can close."], "caution": "Some of these results are doubtful; see the notes after them.", "values": {"formation_energy_eV_per_atom": -0.908, "energy_above_hull_meV_per_atom": 49, "cohesive_energy_eV_per_atom": 3.26, "band_gap_eV": 2.14, "gap_is_direct": false, "least_direct_gap_eV": 2.21, "density_g_per_cm3": 5.0, "volume_Å3_per_atom": 29.42, "magnetic_order": "none", "dimensions_of_bonding": 3, "is_polar": true, "nearest_neighbours_Å": {"Zr–Br": 2.51, "Ag–Br": 2.61}, "neighbours": {"Ag1": "4 Br (1 at 2.61, 2 at 2.77 and 1 at 2.91 Å) [AgBr₄, with angles of 82, 92, 117 and 132°]", "Ag2": "4 Br at 2.61 to 2.84 Å and 1 Ag at 2.99 Å [AgBr₄, with angles of 86 to 152°]", "Zr": "6 Br at 2.51 to 2.81 Å [ZrBr₆ octahedron, uneven bonds, angles 84 to 97°]", "Br1": "3 Ag at 2.61 Å", "Br2": "3 Ag (2 at 2.79 and 1 at 2.91 Å) and 1 Zr at 2.81 Å", "Br3": "1 Zr at 2.51 Å", "Br4": "1 Zr at 2.57 Å and 1 Ag at 2.84 Å (Zr–Br–Ag 106°)", "Br5": "1 Zr at 2.69 Å and 2 Ag at 2.71 and 2.77 Å"}, "lowest_mixture_of_other_formulas": [{"formula": "AgBr", "space_group": "Fm-3m", "share_of_atoms": 0.545, "formation_energy_eV_per_atom": -0.436, "structure_is_from": "the Materials Project"}, {"formula": "ZrBr4", "space_group": "P2/c", "share_of_atoms": 0.455, "formation_energy_eV_per_atom": -1.582, "structure_is_by_analogy": true}], "energy_above_that_mixture_meV_per_atom": 49}, "structure": {"cell": {"a": 14.615, "b": 7.615, "c": 7.422, "beta": 128.4}, "sites": [["Ag", "2a", 0, 0, 0], ["Ag", "4b", 0.2579, 0.1964, 0.9727], ["Zr", "2a", 0.6359, 0, 0.2765], ["Br", "2a", 0.0717, 0, 0.7545], ["Br", "2a", 0.749, 0, 0.7507], ["Br", "2a", 0.5304, 0, 0.8517], ["Br", "4b", 0.2771, 0.2479, 0.3745], ["Br", "4b", 0.4923, 0.239, 1.2508]], "relaxed_in": "r²SCAN+rVV10", "before_relaxation": {"source": "a calculated one from the Alexandria database", "space_group": "Cm", "cell": {"a": 14.869, "b": 8.026, "c": 7.902, "beta": 118.08}, "sites": [["Ag", "2a", 0, 0, 0], ["Ag", "4b", 0.0665, 0.2683, 0.6539], ["Zr", "2a", 0.542, 0, 0.2002], ["Br", "2a", 0.1307, 0, 0.8642], ["Br", "2a", 0.4368, 0, 0.4263], ["Br", "2a", 0.6335, 0, 0.9889], ["Br", "4b", 0.1628, 0.2635, 0.4197], ["Br", "4b", 0.4008, 0.2234, 0.9906]]}}, "notes_on_the_results": {"notes": ["DFT reaches this structure both by itself and after a learned potential has taken the relaxation's first steps. No distortion of lower symmetry was looked for, except any that an order of spins or orbitals brings, so the crystal may be unstable against one.", "The crystal's relaxation moved far from the starting structure.", "Through its 4 Br, Ag1 shares edges with 2 Ag, and corners with 2 Ag (Ag–Br–Ag 106°) and 3 Zr. Through its 4 Br, Ag2 shares an edge with 1 Ag, and corners with 3 Ag (Ag–Br–Ag 70 to 112°) and 3 Zr. Through its 6 Br, Zr shares corners with 9 Ag.", "The formation energy is relative to fcc Ag, ω-Zr (lower in r²SCAN+rVV10 than its usual form) and solid Br₂.", "No moments survive from a start with parallel spins.", "The band gap is indirect, from the zone-boundary point k = (1, 0, 0) to the zone-boundary point k = (0.5, 0.5, −0.5). The least direct gap lies at the zone-boundary point k = (1, 0, 0). Here k is in the reciprocal axes of the conventional cell."], "on_the_method": {"known_error": "On compounds with a large volume per atom in our tests, it missed measured formation enthalpies by 0.06 eV per atom and volumes by 1.7% on average. Its competing phases and elements may have used any of our builds. Put on one zero, their energies agreed within 0.13 meV per atom in nine of ten, but about one magnetic run in fifty ended in another state."}}, "run_times": {"relaxation_and_ground_state": ["The learned potential PET-MAD, first guess at the structure, which DFT may not use (11 atoms): 14 s on 4 vCPUs (AMD EPYC).", "r²SCAN+rVV10 single point, 2 runs (11 atoms, spin-polarised): 31 s (3×3×3 k-mesh) and 37 s (24 k-points) on 4 vCPUs (Intel Xeon).", "r²SCAN+rVV10 single point (11 atoms, 5×5×5 k-mesh): 11 s on 16 vCPUs (Intel Xeon).", "r²SCAN+rVV10 relaxation, 3 runs (11 atoms): from 6 s (24 k-points, 2 steps) to 31 s (3×3×3 k-mesh, 14 steps) on 16 vCPUs (Intel Xeon), summing to 44 s.", "r²SCAN+rVV10 relaxation (11 atoms, 16 k-points, 16 steps): 63 s on 4 vCPUs (Intel Xeon).", "r²SCAN+rVV10 single point with band energies (11 atoms, 3×3×3 k-mesh, bands at 77 k-points): 15 s on 16 vCPUs (Intel Xeon).", "r²SCAN+rVV10 single point with band energies (11 atoms, 3×3×3 k-mesh, bands at 12 k-points): 21 s on 4 vCPUs (Intel Xeon).", "Together these used 30 vCPU-minutes."]}}